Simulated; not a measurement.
{"formula": "Mg4Rh3Au", "space_group": "R-3m", "property": "optical response and colour of a metal", "method": {"name": "r²SCAN", "program": "dft", "known_error": "In our tests on 21 metals, its reflectance near 633 nm missed the measured one by 4 percentage points in the median, but by 19 to 28 in copper, TiN and AuAl₂, and in an earlier test by 38 in VN."}, "notes": ["The spectrum is that of independent particles, without local fields or spin–orbit coupling. The free electrons' damping isn't calculated, but taken as 0.1 eV. The transitions between bands are smeared by 0.1 eV, and their lifetimes, which would smooth peaks and dips, are left out.", "A reflectance is a flat surface's at normal incidence, and the colour is that of its mirror reflection in daylight. They and ε are means over polarisations. The film is free-standing and has that mean ε, and the sunlight is AM1.5G. The sphere is far smaller than the wavelength, and a value for a range is a mean over photon energy.", "The lowest plasmon is taken as the first energy at which ε₁ rises through zero with an ε₂ under 2, or under 5 if that zero is sharp. The strongest peak of energy loss can lie far higher. Over 8 eV ε₁ often grazes zero, so the plasmon can be many eV wide, and another zero could have counted. Its energy hasn't been tested against measurement."], "values": {"unscreened_plasma_energy_of_free_electrons_eV": 5.7, "least_unscreened_plasma_energy_over_polarisations_eV": 5.6, "polarisation_of_plasmon_and_onset": "none, as they are those of the mean ε", "lowest_plasmon_eV": 15.08, "interband_onset_eV": null, "reflectance_percent": {"450 nm": 54, "550 nm": 63, "633 nm": 64, "650 nm": 64}, "permittivity_at_633_nm": {"ε1": -9.3, "ε2": 19}, "interband_ε2": {"0.5 eV": 21, "0.75 eV": 21, "1 eV": 25, "1.25 eV": 29, "1.5 eV": 26, "2 eV": 18, "3 eV": 8.1, "5 eV": 4.3}, "plasmonic_quality_−ε1/ε2_at_633_nm": 0.5, "colour_CIELAB": {"L*": 83, "a*": -2, "b*": 7, "C*": 8}, "sunlight_absorbed_by_an_opaque_piece_percent": 36, "daylight_through_a_10_nm_film_percent": 28, "width_of_hyperbolic_range_eV": 0.0, "absorption_of_a_small_sphere_in_water_um2_per_um3": {"400 to 700 nm": 23, "700 to 1350 nm": 5.1}, "mean_interband_ε2_from_800_to_2500_nm": 25}, "structure": {"cell": {"a": 4.417, "c": 21.583}, "sites": [["Mg", "6c", 0, 0, 0.1217], ["Mg", "6c", 0, 0, 0.3718], ["Rh", "3a", 0, 0, 0], ["Rh", "6c", 0, 0, 0.248], ["Au", "3b", 0, 0, 0.5]], "relaxed_in": "r²SCAN", "starting_structure": "a calculated one from the Alexandria database"}, "ground_state": {"method": "r²SCAN", "program": "dft", "energy_above_hull_meV_per_atom": 0, "magnetic_order": "none"}, "notes_on_the_results": {"notes": ["The free electrons' plasma energy is 5.70 eV (5.7 across c and 5.6 along c). The mean ε₁ first rises through zero at 4.02 eV, but with an ε₂ of 6.0 that is too damped to count as a plasmon. The lowest zero that is sharp, or has little loss, is the plasmon at 15.08 eV.", "Up to 8 eV, the mean ε₂ of the transitions between bands has local peaks of 29 at 1.2 eV and 10 at 4.3 eV. It is already over 1 at 0.3 eV, the lowest energy that is looked at, so no onset is given. A clear window, in which it stays under 1 just above the plasmon, is looked for only where the plasmon lies under 5 eV.", "Between 0.5 and 5 eV, a small sphere of it in water absorbs with its most prominent peak at 3.91 eV, where its cross-section for each volume is 59 μm² per μm³ and ε is −1.3 + 6.3i for the polarisation that absorbs most. By 5 eV that cross-section has risen further, to 119. The sphere's plasmon needs ε₁ near −3.5 and a small ε₂.", "From 6.72 eV to 6.78 eV, ε₁ is negative for one polarisation and positive for another. But to count as hyperbolic it has to be larger in size than ε₂ in both, and no such range is 0.05 eV wide. Within that stretch it comes nearest at 6.76 eV, where ε is −0.04 + 2.4i across c and 0.04 + 2.5i along c."]}, "run_times": {"this_property": ["r²SCAN single point with independent-particle optics (8 atoms, 500 k-points, 53 empty bands): 29 min on 4 vCPUs (AMD EPYC)."]}}